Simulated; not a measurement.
{"material": "amorphous Zn₅₄Ga₄₆ oxide", "family": "amorphous oxide semiconductors", "design": {"base": "Zn", "second": "Ga", "second_percent": 46, "third": null, "third_percent": 0, "fourth": null, "fourth_percent": 0}, "nominal_atomic_percent": {"Ga": 20.63, "O": 55.16, "Zn": 24.22}, "method": "One cell of this glass, which learned potentials quenched from the melt and DFT then relaxed. One cell's values scatter about the glass's. Springs kept the hot anions from pairing. So fast a quench leaves more disorder than a real glass has, and the composition may really crystallise or unmix. VASP then calculated the cells in r²SCAN+rVV10 at one k-point, without spin. A learned potential proposes how the ions follow a strain or a field, and directions in which it slides are pinned. That can leave one cell's modulus a fifth too high. The moduli are Voigt's averages, an upper bound. Neighbours are counted within 1.32 times the cation's usual distance to its three nearest anions, and their means are over the cations. The mean bond length averages each kind of bond's median. The formation energy is from the elements' crystals and molecules, with no correction. The electrons' responses are plain r²SCAN's. The spectrum is of independent electrons on a finer mesh, with the empty bands raised by HSE06's shift. Tauc's line is fitted where α is 30,000 to 200,000 per cm, and no gap is given where it ends well below the cells' lowest transitions. The index is at 633 nm, from ε∞ in a finite field, with that spectrum's dispersion.", "check_against_measurements": {"summary": "Against measurements on dense films and bulk glasses of oxides and oxynitrides, this method's mean error, and its root-mean-square error in a change, were: density 1% low and 5% (45 cases); Young's modulus 18% low and 21% (29 cases); index 1% high and 3% (34 cases); dielectric constant κ 3% low and 37% (76 cases); Tauc gap 13% low and 23% (31 cases, and 1 with no value). Over amorphous materials of all sorts, they were 1% high and 2% for 50 bond lengths, and 1% high and 13% for 53 coordination numbers. No formation energy or thermal conductivity was compared.", "properties": {"density": {"bar": "met", "least_change_taken_as_resolved": "12%"}, "Young's modulus": {"bar": "missed, with an error in a change of 21% (23% among films), against a bar of 11% and 64% for predicting no change", "least_change_taken_as_resolved": "26%"}, "refractive index": {"bar": "missed, with an error in a change of 4.1% among films, against a bar of 3.5% and 19% for predicting no change", "least_change_taken_as_resolved": "7%"}, "dielectric constant κ": {"bar": "missed, with an error in a change of 37% (45% among films), against a bar of 15% and 90% for predicting no change", "least_change_taken_as_resolved": "57%"}, "mean bond length": {"bar": "missed, with an error in a change of 2.7% among films, against a bar of 2% and 22% for predicting no change", "least_change_taken_as_resolved": "4%"}, "mean coordination number": {"bar": "missed, with an error in a change of 13% (15% among films), against a bar of 10% and 69% for predicting no change", "least_change_taken_as_resolved": "17%"}}}, "atoms_in_the_cell": {"Ga": 20, "O": 53, "Zn": 23}, "density_g_per_cm3": 5.261, "youngs_modulus_gpa": 93.439, "mean_coordination": 4.209, "mean_bond_length_angstrom": 1.923, "formation_energy_ev_per_atom": -1.783, "bulk_modulus_gpa": 96.28, "shear_modulus_gpa": 34.911, "failures": [], "structure_from_the_learned_potential": {"cubic_cell_side_angstrom": 10.61, "positions_angstrom": {"Ga": [[0.623, 9.313, 9.238], [2.191, 6.58, 8.013], [3.923, 7.481, 5.169], [5.869, 0.39, 0.927], [8.54, 9.659, 7.408], [8.931, 7.34, 5.202], [0.21, 0.779, 6.916], [0.376, 0.265, 1.41], [0.415, 2.66, 4.003], [3.232, 0.663, 10.281], [4.932, 0.74, 5.546], [6.358, 9.399, 3.896], [6.405, 7.816, 7.3], [5.215, 3.473, 6.31], [2.924, 9.518, 7.341], [4.498, 5.663, 1.371], [2.415, 0.329, 4.123], [1.085, 5.145, 1.518], [5.326, 2.596, 3.236], [9.313, 3.899, 10.258]], "O": [[3.133, 7.753, 6.825], [5.704, 4.934, 0.085], [7.931, 2.622, 9.727], [0.644, 5.95, 7.284], [4.126, 1.284, 3.924], [8.556, 2.782, 6.509], [9.549, 1.296, 0.925], [3.204, 5.145, 8.515], [9.171, 2.395, 3.84], [5.148, 1.521, 10.062], [2.739, 6.322, 4.393], [9.953, 8.003, 9.474], [2.24, 9.315, 3.291], [8.573, 4.219, 1.306], [1.372, 3.892, 2.886], [6.676, 9.673, 7.38], [8.39, 7.742, 7.022], [3.859, 10.074, 8.86], [5.26, 1.73, 7.028], [3.47, 10.273, 5.774], [4.771, 8.52, 3.895], [2.788, 5.354, 0.815], [0.275, 6.647, 2.032], [0.055, 7.566, 4.899], [2.53, 2.32, 10.551], [2.075, 7.949, 9.241], [6.69, 9.838, 2.159], [1.431, 10.37, 10.553], [0.749, 2.358, 7.729], [9.054, 4.776, 8.595], [9.401, 10.538, 6.022], [4.082, 3.69, 2.47], [9.59, 10.525, 8.649], [8.215, 5.694, 4.898], [4.622, 7.609, 0.892], [6.04, 4.483, 7.553], [6.894, 10.139, 10.163], [10.193, 9.266, 1.922], [5.659, 7.399, 8.919], [0.51, 4.014, 5.376], [0.455, 4.376, 10.546], [7.957, 7.363, 0.939], [1.18, 9.933, 7.548], [5.825, 5.755, 2.668], [6.582, 0.315, 4.852], [7.779, 8.223, 4.047], [1.229, 1.351, 5.24], [3.524, 3.709, 5.673], [6.448, 2.039, 1.846], [1.34, 1.268, 2.69], [5.612, 6.976, 5.889], [6.215, 3.307, 4.694], [4.083, 10.472, 1.141]], "Zn": [[8.436, 2.402, 2.039], [9.935, 7.465, 0.649], [6.517, 8.205, 10.594], [8.506, 0.711, 10.029], [3.85, 8.248, 9.876], [0.728, 8.166, 3.201], [2.027, 2.979, 6.467], [6.506, 6.341, 4.282], [3.795, 8.86, 2.209], [10.193, 3.874, 7.163], [8.192, 3.848, 4.896], [7.57, 3.468, 8.003], [7.314, 5.612, 1.439], [0.982, 5.925, 5.291], [9.668, 6.583, 8.253], [5.089, 5.472, 8.897], [8.222, 1.257, 5.277], [2.309, 4.056, 9.808], [6.124, 3.076, 0.001], [5.707, 0.384, 8.55], [3.106, 4.514, 3.944], [2.555, 2.626, 1.802], [8.359, 8.889, 2.189]]}}, "structure_relaxed_by_dft": {"cubic_cell_side_angstrom": 10.574, "positions_angstrom": {"Ga": [[0.627, 9.272, 9.204], [2.166, 6.526, 7.983], [3.886, 7.458, 5.134], [5.847, 0.394, 0.92], [8.498, 9.628, 7.363], [8.911, 7.326, 5.193], [0.188, 0.786, 6.929], [0.388, 0.269, 1.405], [0.427, 2.633, 3.992], [3.22, 0.659, 10.234], [4.933, 0.749, 5.535], [6.334, 9.364, 3.879], [6.359, 7.793, 7.272], [5.203, 3.497, 6.288], [2.923, 9.474, 7.31], [4.482, 5.639, 1.375], [2.419, 0.323, 4.12], [1.079, 5.13, 1.513], [5.325, 2.608, 3.227], [9.276, 3.86, 10.236]], "O": [[3.099, 7.701, 6.801], [5.698, 4.928, 0.081], [7.89, 2.601, 9.699], [0.605, 5.899, 7.267], [4.104, 1.319, 3.925], [8.559, 2.734, 6.511], [9.539, 1.319, 0.909], [3.191, 5.087, 8.457], [9.145, 2.372, 3.834], [5.115, 1.531, 10.022], [2.704, 6.316, 4.326], [9.884, 8.001, 9.432], [2.231, 9.279, 3.277], [8.555, 4.207, 1.324], [1.376, 3.876, 2.877], [6.624, 9.661, 7.312], [8.337, 7.714, 7.012], [3.853, 10.024, 8.832], [5.231, 1.751, 7.019], [3.489, 10.213, 5.744], [4.748, 8.493, 3.874], [2.77, 5.364, 0.792], [0.242, 6.615, 2.047], [0.078, 7.556, 4.917], [2.497, 2.306, 10.515], [2.043, 7.884, 9.231], [6.667, 9.79, 2.133], [1.436, 10.328, 10.514], [0.773, 2.363, 7.741], [9.003, 4.76, 8.584], [9.388, 10.469, 5.971], [4.085, 3.696, 2.428], [9.557, 10.529, 8.587], [8.209, 5.669, 4.901], [4.617, 7.585, 0.89], [6.045, 4.507, 7.521], [6.866, 10.11, 10.105], [10.167, 9.24, 1.918], [5.613, 7.39, 8.898], [0.5, 3.99, 5.362], [0.453, 4.35, 10.507], [7.938, 7.342, 0.928], [1.184, 9.899, 7.522], [5.814, 5.732, 2.67], [6.566, 0.349, 4.794], [7.764, 8.205, 4.037], [1.243, 1.344, 5.253], [3.512, 3.741, 5.651], [6.436, 2.033, 1.836], [1.342, 1.264, 2.694], [5.567, 6.936, 5.869], [6.22, 3.331, 4.681], [4.059, 10.454, 1.151]], "Zn": [[8.406, 2.388, 2.045], [9.911, 7.444, 0.639], [6.486, 8.184, 10.573], [8.48, 0.702, 9.998], [3.822, 8.199, 9.844], [0.733, 8.124, 3.201], [2.033, 2.963, 6.441], [6.478, 6.271, 4.298], [3.778, 8.828, 2.19], [10.187, 3.885, 7.178], [8.22, 3.829, 4.903], [7.545, 3.452, 7.974], [7.298, 5.601, 1.433], [0.973, 5.887, 5.259], [9.593, 6.561, 8.233], [5.065, 5.458, 8.869], [8.213, 1.232, 5.247], [2.288, 4.025, 9.758], [6.098, 3.074, 0.009], [5.697, 0.395, 8.519], [3.094, 4.502, 3.91], [2.56, 2.608, 1.799], [8.341, 8.854, 2.187]]}}, "run_times": ["melt and quench on the learned potential PET-MAD-S 1.6, 6 runs (96 to 98 atoms): 5,870 to 8,050 s each on 4 vCPUs (AMD EPYC).", "r²SCAN+rVV10 relaxation in VASP, 6 runs (96 to 98 atoms): 493 to 1,721 s each on 16 vCPUs (AMD EPYC, Intel Xeon).", "r²SCAN response to a field in VASP, 4 runs (96 to 98 atoms): 1,441 to 2,822 s each on 16 vCPUs (AMD EPYC, Intel Xeon).", "r²SCAN+rVV10 force constants in VASP, 4 runs (96 to 98 atoms): 959 to 1,978 s each on 16 vCPUs (AMD EPYC, Intel Xeon).", "r²SCAN+rVV10 elastic constants in VASP, 6 runs (96 to 98 atoms): 1,731 to 2,816 s each on 16 vCPUs (AMD EPYC, Intel Xeon).", "HSE06 levels in VASP, 4 runs (96 to 98 atoms): 279 to 593 s each on 16 vCPUs (AMD EPYC).", "r²SCAN optical spectrum in VASP, 4 runs (96 to 98 atoms): 1,419 to 2,375 s each on 16 vCPUs (AMD EPYC, Intel Xeon)."]}